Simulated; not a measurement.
{"formula": "Fr2BeTe2", "space_group": "Ibam", "property": "relaxed structure and formation energy", "method": {"name": "r²SCAN+rVV10", "program": "dft", "known_error": "On compounds with a large volume per atom in our tests, it missed measured formation enthalpies by 0.06 eV per atom and volumes by 1.7% on average."}, "notes": ["A learned potential took the relaxation's first steps, and DFT finished it. No distortion of lower symmetry was looked for, except any that an order of spins or orbitals brings, so the crystal may be unstable against one.", "The values with spin–orbit coupling rest on a further run, with no atom moved. All the others leave it out.", "The hull is built from a list of measured and predicted phases of these elements, in the same method. Most of those were relaxed by a learned potential and then loosely by DFT, which in a few left the potential's cell as it was.", "Our list of phases has no other structure of this formula, so none was compared.", "Nearly all the compounds of Fr from which the hull is built are copies of like elements' compounds, so a missing competing phase is likelier than usual.", "Francium has no stable isotope, so this crystal is radioactive.", "The gap in r²SCAN+rVV10 is typically 20 to 30% too narrow, by our tests.", "With spin–orbit coupling a gap in r²SCAN+rVV10 is usually too narrow, so it needn't be nearer the real one than the gap without."], "values": {"formation_energy_eV_per_atom": -0.944, "energy_above_hull_meV_per_atom": 0, "band_gap_eV": 2.39, "gap_is_direct": false, "least_direct_gap_eV": 2.59, "density_g_per_cm3": 5.8, "volume_Å3_per_atom": 40.68, "magnetic_order": "none", "formation_energy_with_spin_orbit_eV_per_atom": -0.942, "band_gap_with_spin_orbit_eV": 2.28, "least_direct_gap_with_spin_orbit_eV": 2.37, "dimensions_of_bonding": 3, "is_polar": false, "nearest_neighbours_Å": {"Be–Te": 2.53, "Fr–Te": 3.77}, "neighbours": {"Fr": "6 Te at 3.77 to 4.05 Å and 2 Be at 3.84 Å", "Be": "4 Te at 2.53 Å [BeTe₄ tetrahedron, angles 95 to 120°]", "Te": "2 Be at 2.53 Å (85° apart) and 6 Fr at 3.77 to 4.05 Å"}, "shortest_distances_of_other_pairs_Å": {"Be–Be": 3.42}, "lowest_mixture_of_other_formulas": [{"formula": "Fr2Te", "space_group": "Pnma", "share_of_atoms": 0.6, "formation_energy_eV_per_atom": -1.177, "structure_is_by_analogy": true}, {"formula": "BeTe", "space_group": "F-43m", "share_of_atoms": 0.4, "formation_energy_eV_per_atom": -0.461, "structure_is_from": "the Materials Project"}], "energy_above_that_mixture_meV_per_atom": -53}, "structure": {"cell": {"a": 7.822, "b": 15.209, "c": 6.84}, "sites": [["Fr", "8j", 0.1678, 0.3523, 0], ["Be", "4a", 0, 0, 0.25], ["Te", "8j", 0.1619, 0.0896, 0]], "relaxed_in": "r²SCAN+rVV10", "before_relaxation": {"source": "a guess, made by putting other elements into another crystal's structure, with its cell estimated from like compounds, by learned potentials and a fit to DFT's volumes", "space_group": "Ibam", "cell": {"a": 7.895, "b": 15.206, "c": 6.941}, "sites": [["Fr", "8j", 0.1678, 0.3556, 0], ["Be", "4a", 0, 0, 0.25], ["Te", "8j", 0.1626, 0.0916, 0]]}}, "notes_on_the_results": {"notes": ["Through its 4 Te, Be shares edges with 2 Be. That count leaves out Fr.", "The formation energy is relative to bcc Fr (a calculated form, as the solid has never been made), hcp Be and trigonal Te.", "The relaxed crystal is itself among the listed phases, one built by analogy with a form of Cs₂BeTe₂.", "No moments survive from a start with parallel spins.", "The band gap is indirect, from the zone-boundary point k = (0, 1, 0) to Γ. The least direct gap lies at Γ. Here k is in the reciprocal axes of the conventional cell."]}, "run_times": {"relaxation_and_ground_state": ["The learned potential PET-MAD, first guess at the structure, which DFT may not use (10 atoms): 13 s on 4 vCPUs (Intel Xeon).", "r²SCAN+rVV10 single point, 2 runs (10 atoms): 44 s (16 k-points) and 75 s (32 k-points, spin-polarised) on 4 vCPUs (Intel Xeon).", "r²SCAN+rVV10 relaxation (10 atoms, 32 k-points, 8 steps): 5.8 min on 4 vCPUs (Intel Xeon).", "r²SCAN+rVV10 relaxation (10 atoms, 96 k-points, 2 steps): 18 s on 16 vCPUs (Intel Xeon).", "r²SCAN+rVV10 single point with band energies, 2 runs (10 atoms, 32 k-points): 60 s (bands at 18 k-points) and 75 s (bands at 30 k-points) on 4 vCPUs (Intel Xeon).", "r²SCAN+rVV10+SOC single point with band energies, 2 runs (10 atoms, 16 k-points): 28 s (bands at 10 k-points) and 3.1 min (with a search for the band edges over many further k-points) on 16 vCPUs (AMD EPYC).", "Together these used 1.7 vCPU-hours."]}}